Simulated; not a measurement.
{"material": "a (100) superlattice of rutile TiO₂ and SiO₂, with 3 and 1 planes of cations in turn, stress-free", "wanted": "its permittivity, soft modes and gap, as a capacitor's dielectric", "series": ["a (100) superlattice of rutile TiO₂ and another oxide, with 3 and 1 planes of cations in turn, stress-free: that oxide changes", "a (hkl) superlattice of rutile TiO₂ and SiO₂, with 3 and 1 planes of cations in turn, stress-free: the layers' plane changes", "a (100) superlattice of rutile TiO₂ and SiO₂, stress-free: the number of planes of each changes"], "method": "Plane-wave PAW DFT in VASP 6.6.1 (a patched build, r10), at 0 K and without spin, in a neutral periodic cell, Ti₆Si₂O₁₆. It has a cutoff of 600 eV, mostly the GW potentials, a correction for Pulay stress, and 12 k-points, moved a quarter of a step off Γ. The learned potential PET-MAD searched for distortions from 34 shaken starts, and PBEsol relaxed its lowest minimum. Each functional relaxed the atoms and the lattice itself, and went on downhill wherever a vibration at Γ was unstable, alone or with a strain, whose stiffness was taken from the learned potential. So only distortions with this cell's period were tried. Force constants are by central differences: along all 69 directions in PBEsol, and along the soft and polar ones (9 in r²SCAN+rVV10 and 9 in the LDA) in the others, with PBEsol's between the rest. Optical permittivities and Born charges are by perturbation theory, which VASP doesn't have for meta-GGAs. So each permittivity that is labelled r²SCAN+rVV10 has that functional's structure and forces, but PBEsol's optical part and Born charges on that structure. For fields of 1 MV/cm, the atoms are relaxed at fixed strain under the field's forces on their zero-field Born charges, with the symmetry that the field leaves. Gaps are on a finer mesh through Γ. A hybrid's is for the r²SCAN+rVV10 structure, as PBEsol's gap there plus the hybrid's change from it on a coarse mesh. The dielectric-dependent hybrid is PBE0 with its share of exact exchange set to 1 over PBEsol's mean optical permittivity there.", "definitions": "Permittivities are relative and at fixed strain, for one domain with classical ions at 0 K, and have no part from moving walls, hopping defects or carriers. a, b and c are the conventional axes of the ideal rutile structure, as this cell deforms them. Where it shears them, values along a, b and c are along the three perpendicular directions that lie nearest to them. A mean is a third of the trace. A numerical range is for every force constant being 0.1 eV/Å² stiffer or softer, and a permittivity is given as over a value where a direction that carries a dipole is too flat to resolve. The permittivity between two fields is the change in electric displacement over the change in field, each applied to the relaxed cell. An axis's soft mode is the lowest transverse vibration that gives at least a tenth of the ions' permittivity along it, or else the one that gives most. Where several give about a tenth, a slight change in the forces can change which that is. A negative frequency is an imaginary one. A polar distortion is one that allows a polarisation which the ions on their ideal sites wouldn't, and may be only a dopant's off-centring. Shifts are from the nearest ideal sites, less the anions' mean shift. Their polarisation has no part from the electrons, and includes that of the atoms that move around a dopant or vacancy, which isn't ferroelectricity. Space groups hold within 0.012 Å, and coordinations are Hoppe's effective ones. A cell's framework is the bonds of the cations on Ti's sites, up to 1.3 times each one's mean length. The cell counts as its phase while it keeps most of the ideal framework's bonds, gains few others, and keeps roughly its shape, so it may be tilted, distorted, or rebuilt around a dopant.", "known_errors": ["Against measurements, where the first method is judged by marks that were set beforehand. In these checks alone, a cell with any polar distortion counts as having a 1/ε of 0, since none of the measured crystals is ferroelectric.", "1/ε of rutile, anatase, SnO₂ and GeO₂ at room temperature, in r²SCAN+rVV10, PBEsol and the LDA: 7 values are off by a mean 27%, 31% and 21%, or with signs −23%, −31% and −19% (mark 20%). That misses.", "1/ε of rutile, titanates and BaZrO₃ under 50 K, in r²SCAN+rVV10, PBEsol and the LDA: 6 values are off by a mean 32%, 49% and 31%, or with signs −27%, −49% and −2.7% (mark 20%). That misses.", "1/ε between undoped oxides or their axes, in r²SCAN+rVV10, PBEsol and the LDA: 20 changes are off by 23%, 24% and 26% of their mean size (mark 50%); the sign is right in 20, 20 and 20 of 20 (mark 80%). That passes. Scored again afterwards, with each polar cell's own permittivity: 20 changes are off by 24%, 26% and 26% of their mean size; the sign is right in 20, 19 and 20 of 20.", "SrTiO₃'s permittivity between ±1 MV/cm at room temperature, from a fit that is probably extrapolated, and which of two directions in rutile a field lowers more, in r²SCAN+rVV10, PBEsol and the LDA: 1 value is off by 39%, 54% and 17%, or with signs 39%, 54% and 17% (mark 30%); the sign is right in 1, 1 and 1 of 1 (mark 100%). That misses.", "Undoped oxides' soft modes at room temperature, in r²SCAN+rVV10, PBEsol and the LDA: 11 values are off by a mean 17%, 27% and 15%, or with signs −14%, −27% and −9% (mark 15%). That misses.", "Undoped oxides' lattice constants at room temperature, in r²SCAN+rVV10, PBEsol and the LDA: 12 values are off by a mean 0.2%, 0.3% and 1.2%, or with signs −0.2%, −0.3% and −1.2% (mark 0.5%). That passes.", "Undoped oxides' optical permittivity, which for the first method is PBEsol's on its structure, in r²SCAN+rVV10, PBEsol and the LDA: 7 values are off by a mean 15%, 16% and 15%, or with signs 15%, 16% and 15% (mark 10%). That misses.", "Undoped oxides' gaps, mostly optical ones, in HSE06, the dielectric-dependent hybrid, r²SCAN+rVV10, PBEsol and the LDA: 18 values are off by a mean 8%, 6%, 29%, 42% and 40%, or with signs −2.6%, 3.0%, −29%, −42% and −40% (mark 10%); 11 changes are off by 38%, 20%, 38%, 48% and 43% of their mean size (mark 50%); the sign is right in 10, 11, 10, 9 and 10 of 11 (mark 80%). That passes.", "No superlattice has a check against measurements.", "Undoped rutile TiO₂ is much too soft here. Its permittivity in r²SCAN+rVV10 is about 270 along a and 440 along c, against a measured 90 and 167 at room temperature, and 115 and 251 at 4 K (Samara and Peercy). So it probably turns polar too readily with strain or dopants. In PBEsol even the stress-free crystal distorts, by its vibration at (½, ½, ¼), which the real one doesn't.", "A ferroelectric cell's permittivity is that of one frozen domain. So a dopant or strain that makes it more polar can lower it here, and yet raise it at room temperature, by bringing the Curie point nearer. No such permittivity has a check against measurements.", "A finer k-mesh moved a soft mode's force constant by up to 0.1 eV/Å² in rutile, anatase and SrTiO₃, which is about 3% of a permittivity of 100, and 30% of one of 1,000. Equivalent axes can differ by as much. Four cases were repeated whole on finer meshes, which moved their gaps by under 1%.", "In the first 63 repeats in Quantum ESPRESSO, with other potentials, PBEsol's 1/ε differed by a median 3%. Soft crystals differed more: KTaO₃'s permittivity was about 330 here and 2,500 there, and BaO's 109 and 75.", "The learned potential slightly favours polar forms. Of the first 135 cells that were searched again from another seed, two ended lower, by 1 and 4 meV per formula unit. "], "static_permittivity_normal_to_the_layers": {"r²SCAN+rVV10": 47.0, "PBEsol": 49.0, "LDA": 42.6}, "static_permittivity_along_a_b_c": {"r²SCAN+rVV10": [47.1, 51.7, 149], "PBEsol": [49.2, 55.9, 245], "LDA": [42.7, 47.8, 148]}, "mean_static_permittivity": {"r²SCAN+rVV10": 82.6, "PBEsol": 117, "LDA": 79.7}, "principal_static_permittivities": {"r²SCAN+rVV10": [32.7, 66.1, 149], "PBEsol": [35.4, 69.7, 245], "LDA": [32.2, 58.3, 148]}, "optical_permittivity_along_a_b_c": {"PBEsol on the r²SCAN+rVV10 structure": [6.13, 6.15, 7.77], "PBEsol": [6.1, 6.12, 7.77], "LDA": [6.13, 6.17, 7.77]}, "normal to the layers": {"static_permittivity's_numerical_range": {"r²SCAN+rVV10": [46.2, 47.7], "PBEsol": [48.2, 49.9], "LDA": [42.0, 43.1]}, "permittivity_between_fields_of_±1_MV_per_cm": {"r²SCAN+rVV10": 47.0, "PBEsol": 49.0, "LDA": 42.5}, "polarisation_gained_in_each_field_uC_per_cm2": {"r²SCAN+rVV10": [4.07, 4.07], "PBEsol": [4.25, 4.25], "LDA": [3.67, 3.67]}, "energy_stored_in_each_field_J_per_cm3": {"r²SCAN+rVV10": [2.03, 2.03], "PBEsol": [2.12, 2.12], "LDA": [1.83, 1.83]}}, "soft_mode_along_a_b_c_per_cm": {"r²SCAN+rVV10": [193, 193, 107], "PBEsol": [183, 183, 91], "LDA": [198, 198, 145]}, "its_share_of_the_ions'_permittivity": {"r²SCAN+rVV10": [0.37, 0.61, 0.17], "PBEsol": [0.33, 0.65, 0.31], "LDA": [0.19, 0.48, 0.73]}, "the_cell's_lowest_and_highest_optical_vibration_per_cm": {"PBEsol": [91, 839]}, "gap_eV": {"r²SCAN+rVV10": 1.89, "PBEsol": 1.5, "LDA": 1.48, "HSE06": 3.11, "dielectric-dependent hybrid": 2.9}, "dielectric-dependent_hybrid's_share_of_exact_exchange": 0.15, "space_group": {"r²SCAN+rVV10": "P2/m", "PBEsol": "P2/m", "LDA": "P2/m"}, "a_b_c_A": {"r²SCAN+rVV10": [4.513, 4.476, 2.878], "PBEsol": [4.524, 4.491, 2.87], "LDA": [4.487, 4.452, 2.851]}, "angles_deg": {"r²SCAN+rVV10": [90.0, 90.0, 89.4], "PBEsol": [90.0, 90.0, 89.4], "LDA": [90.0, 90.0, 89.5]}, "volume_per_formula_unit_A3": {"r²SCAN+rVV10": 29.06, "PBEsol": 29.15, "LDA": 28.48}, "mean_polar_shift_of_Ti_along_a_b_c_A": {"r²SCAN+rVV10": [0.0, 0.0, 0.0], "PBEsol": [0.0, 0.0, 0.0], "LDA": [0.0, 0.0, 0.0]}, "what_explains_them_in_r²SCAN+rVV10": {"by_element": {"Ti": {"mean_bond_A": 1.942, "shortest_bond_A": 1.901, "coordination": 5.9, "largest_shift_A": 0.11, "mean_PBEsol_born_charge_along_a_b_c_e": [5.24, 5.36, 7.63]}, "Si": {"mean_bond_A": 1.813, "shortest_bond_A": 1.763, "coordination": 5.9, "largest_shift_A": 0.0, "mean_PBEsol_born_charge_along_a_b_c_e": [5.8, 5.23, 4.24]}, "O": {"largest_shift_A": 0.17, "mean_PBEsol_born_charge_along_a_b_c_e": [-2.69, -2.66, -3.39]}}, "framework's_bonds": {"ideal": 48, "lost": 0, "new": 0}, "valence_edge": {"over_the_mean_potential_at_the_oxygen_cores_eV": 123.03, "elements'_shares": {"O": 0.99}}, "conduction_edge": {"over_the_mean_potential_at_the_oxygen_cores_eV": 124.93, "elements'_shares": {"Ti": 0.91, "O": 0.07}}}, "changes": {"from": "rutile TiO₂, stress-free", "1000 over the mean static permittivity": {"r²SCAN+rVV10": 9.0, "PBEsol": 6.5, "LDA": 8.5, "methods_agree_on_the_sign": "yes"}, "the gap, in eV": {"r²SCAN+rVV10": -0.32, "PBEsol": -0.37, "LDA": -0.36, "HSE06": -0.29, "dielectric-dependent hybrid": -0.1, "methods_agree_on_the_sign": "yes"}}, "r²SCAN+rVV10_structure": {"cell_A": [[0.024, 4.476, 0.0], [0.0, 0.0, 5.755], [9.025, 0.048, 0.0]], "fractional_positions": {"Ti": "0.9985 0.0000 0.9876; 0.5000 0.2500 0.2500; 0.9985 0.5000 0.9876; 0.5000 0.7500 0.2500; 0.0015 0.0000 0.5124; 0.0015 0.5000 0.5124", "Si": "0.5000 0.2500 0.7500; 0.5000 0.7500 0.7500", "O": "0.2985 0.0000 0.1515; 0.7015 0.0000 0.3485; 0.8059 0.2500 0.0877; 0.1941 0.2500 0.4123; 0.2985 0.5000 0.1515; 0.7015 0.5000 0.3485; 0.8059 0.7500 0.0877; 0.1941 0.7500 0.4123; 0.3173 0.0000 0.6603; 0.6827 0.0000 0.8397; 0.7823 0.2500 0.6123; 0.2177 0.2500 0.8877; 0.3173 0.5000 0.6603; 0.6827 0.5000 0.8397; 0.7823 0.7500 0.6123; 0.2177 0.7500 0.8877"}}, "run_times": ["a search with the learned potential PET-MAD (24 atoms): 96 s on 16 vCPUs (AMD EPYC).", "PBEsol relaxation in VASP, 2 runs (24 atoms): 145 to 194 s each on 16 vCPUs (AMD EPYC).", "PBEsol forces on displaced atoms in VASP, 2 runs (24 atoms): 462 to 668 s each on 16 vCPUs (AMD EPYC, Intel Xeon).", "r²SCAN+rVV10 relaxation in VASP (24 atoms): 644 s on 16 vCPUs (AMD EPYC).", "PBEsol permittivity and Born charges by perturbation theory in VASP, 2 runs (24 atoms): 711 to 768 s each on 16 vCPUs (AMD EPYC, Intel Xeon).", "r²SCAN+rVV10 forces on displaced atoms in VASP, 2 runs (24 atoms): 607 to 660 s each on 16 vCPUs (AMD EPYC).", "r²SCAN+rVV10 relaxation under constant forces in VASP (24 atoms): 743 s on 16 vCPUs (AMD EPYC).", "r²SCAN+rVV10 levels on a fine mesh in VASP (24 atoms): 382 s on 16 vCPUs (Intel Xeon).", "PBEsol relaxation under constant forces in VASP (24 atoms): 118 s on 16 vCPUs (AMD EPYC).", "PBEsol levels on a fine mesh in VASP, 2 runs (24 atoms): 347 to 393 s each on 16 vCPUs (AMD EPYC).", "LDA relaxation in VASP (24 atoms): 296 s on 16 vCPUs (AMD EPYC).", "LDA forces on displaced atoms in VASP (24 atoms): 388 s on 16 vCPUs (AMD EPYC).", "LDA permittivity and Born charges by perturbation theory in VASP (24 atoms): 522 s on 16 vCPUs (AMD EPYC).", "LDA relaxation under constant forces in VASP (24 atoms): 120 s on 16 vCPUs (AMD EPYC).", "LDA levels on a fine mesh in VASP (24 atoms): 343 s on 16 vCPUs (AMD EPYC).", "HSE06 single point in VASP (24 atoms): 478 s on 32 vCPUs (AMD EPYC).", "dielectric-dependent hybrid single point in VASP (24 atoms): 523 s on 32 vCPUs (AMD EPYC)."]}